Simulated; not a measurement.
{"formula": "Sc2ZrRu3Ge3", "space_group": "Amm2", "property": "Bader charges", "method": {"name": "r²SCAN, with Bader's analysis of the density", "program": "our DFT code", "known_error": "In our tests on over 100 crystals, our DFT code's and VASP's mean charges of an element differed by 0.01 e in the median, and by about 0.3 e at most, in perchlorates, where our DFT code's match a calculation with all the electrons."}, "notes": ["Sites are numbered by element in the order of the structure's list, and are given only where an element's atoms differ by 0.05 e or more.", "A Bader charge is not an oxidation state: in a salt it's usually smaller, and in an alloy it also counts how the atoms share the space.", "Our own script averages the atoms' charges, and gives any maximum of the density on a bond between two like atoms of a non-metal or metalloid to those atoms.", "Electrons between the atoms, as in an electride, count as an atom's unless the density has a maximum there."], "caution": "The crystal's structure or ground state is in some doubt; see the notes after the results.", "values": {"mean_charges_e": {"Sc": 1.58, "Zr": 1.65, "Ru": -0.81, "Ge": -0.8}, "charges_of_unlike_sites_e": {"Ge1": -0.17, "Ge2": -1.11}, "mean_basin_volumes_Å3": {"Sc": 10.4, "Zr": 13.3, "Ru": 19.6, "Ge": 17.9}}, "structure": {"cell": {"a": 3.562, "b": 11.923, "c": 6.901}, "sites": [["Sc", "4d", 0, 0.2029, 0], ["Zr", "2a", 0, 0, 0.3898], ["Ru", "2b", 0.5, 0, 0.0469], ["Ru", "4e", 0.5, 0.123, 0.6694], ["Ge", "2a", 0, 0, 0.7988], ["Ge", "4e", 0.5, 0.1692, 0.2952]], "relaxed_in": "r²SCAN", "starting_structure": "a calculated one from the Open Quantum Materials Database"}, "ground_state": {"method": "r²SCAN", "program": "our DFT code", "energy_above_hull_meV_per_atom": 3, "magnetic_order": "ferrimagnetic", "kind_of_order_is_decided_in_this_method": false}, "notes_on_the_results": {"notes": ["The remaining notes are on the crystal's structure and ground state.", "The magnetic order is undecided, since the lowest states are too close to rank with confidence. DFT often gives a metal weak moments that the real one lacks, so this one's may not be real."]}, "run_times": {"this_property": ["Our DFT code, r²SCAN single point with Bader charges (9 atoms, 672 k-points, spin-polarised): 50 s on 16 vCPUs (AMD EPYC)."]}}